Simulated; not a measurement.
{"formula": "C7H12CuN5S3", "space_group": "P2_1/m", "property": "effective masses", "method": {"name": "r²SCAN+rVV10 without spin–orbit coupling or phonons, as the bare bands' conductivity masses, averaged over each edge's carriers at 300 K", "program": "The DFT code and BoltzTraP2 26.3.1"}, "notes": ["A carrier's mass is the harmonic mean over directions.", "The distance to the next band is the least at one k-point, among the states within 0.1 eV of the edge.", "A density-of-states mass gives the effective density of states at 300 K, and can lie under the conductivity mass where a band isn't parabolic.", "Values are capped at 50 mₑ. A heavier mass is only rough, and the interpolation's noise can make it far too light.", "Coordinates of k are in the reciprocal axes of the conventional cell.", "The remaining notes are on the crystal's structure and ground state.", "r²SCAN+rVV10 puts Cu's and Ag's filled d levels too high, so such a compound's gap is typically 0.6 to 1.1 eV too narrow, and can close."], "structure": {"cell": {"a": 5.918, "b": 14.506, "c": 6.945, "beta": 101.44}, "sites": [["Cu", "2e", 0.1602, 0.25, 0.2601], ["C", "2e", 0.6909, 0.25, 0.005], ["C", "4f", 0.0204, 0.1128, 0.7411], ["C", "4f", 0.1412, 0.0336, 0.2771], ["C", "4f", 0.2126, 0.0402, 0.7943], ["N", "2e", 0.8361, 0.25, 0.1504], ["N", "4f", 0.0821, 0.5451, 0.8004], ["N", "4f", 0.1847, 0.5553, 0.317], ["H", "4f", 0.0059, 0.1562, 0.8666], ["H", "4f", 0.0456, 0.1569, 0.6197], ["H", "4f", 0.1535, 0.609, 0.8122], ["H", "4f", 0.3246, 0.0545, 0.9356], ["H", "4f", 0.3172, 0.0352, 0.6819], ["H", "4f", 0.3435, 0.5806, 0.3733], ["S", "2e", 0.5021, 0.25, 0.8033], ["S", "4f", 0.3452, 0.119, 0.3185]], "relaxed_in": "r²SCAN+rVV10", "starting_structure": "a measured one from the Crystallography Open Database"}, "values": {"electron_mass_mₑ": 3.4, "electron_masses_by_direction_mₑ": {"along b": 2.0, "at 19° from the normal to the ab plane": 3.7, "at 19° from a": 9.5}, "electron_density_of_states_mass_mₑ": 3.6, "effective_density_of_conduction_states_at_300_K_per_cm3": 1.7e+20, "conduction_bottom_at": "zone-boundary point k = (0, 0, 0.5)", "distance_to_the_next_conduction_band_eV": 0.0, "hole_mass_mₑ": 16, "hole_masses_by_direction_mₑ": {"at 2° from [101]": 8.4, "along b": 20, "at 12° from [10−1]": "over 50"}, "hole_density_of_states_mass_mₑ": 13, "effective_density_of_valence_states_at_300_K_per_cm3": 1.1e+21, "valence_top_at": "zone-boundary point k = (0.5, 0, 0)", "distance_to_the_next_valence_band_eV": 0.0}, "ground_state": {"method": "r²SCAN+rVV10", "program": "dft", "energy_above_hull_meV_per_atom": 140, "magnetic_order": "none"}, "notes_on_the_results": {"notes": ["Holes, whose edge lies at the zone-boundary point k = (0.5, 0, 0): 8.39 mₑ at 2° from [101], 20.3 along b and 62 at 12° from [10−1], with a harmonic mean of 16.2. Their density-of-states mass, with all bands and valleys, is 12.7 mₑ. At the edge's own wavevector, the next band lies 0.03 eV lower. Among the states within 0.1 eV of the edge, that vertical distance falls to zero."], "on_the_method": {"known_error": "We have no test on crystals of molecules or on bands as narrow as its electrons' and holes', whose masses depend strongly on the functional, and whose real carriers often hop as small polarons."}}, "run_times": {"this_property": ["r²SCAN+rVV10 single point with band energies, 7 runs (56 atoms, 18 k-points): from 8 s (bands at 33 k-points) to 1.8 min (bands at 320 k-points) on 16 vCPUs, summing to 5.8 min.", "BoltzTraP2, band interpolation and Boltzmann transport (56 atoms, 12 bands, 516 irreducible k-points): 11 s on 4 vCPUs (Intel Xeon).", "Together these used 94 vCPU-minutes."]}}